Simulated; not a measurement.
{"formula": "Ag2MnAuCl6", "space_group": "P1", "property": "band gap", "method": {"name": "HSE06, without phonons or spin–orbit coupling", "program": "dft", "known_error": "We have no test on such magnets, and in our tests on 44 magnetic insulators of 3d metals HSE06 missed the measured gap by 0.7 eV on average."}, "notes": ["The least direct gap is taken within one spin.", "HSE06 can hold up moments and open a false gap in a compound that is really a metal, as many with one d electron or a mixed valence are.", "HSE06 with spin–orbit coupling isn't set up here for magnets.", "Spin–orbit coupling, which is left out, may change this gap.", "Coordinates of k are in the reciprocal axes of the conventional cell.", "The remaining notes are on the crystal's structure and ground state.", "r²SCAN+U+rVV10 can choose the wrong magnetic order, or give one to a crystal that really has none."], "caution": "The crystal's structure or ground state is in some doubt; see the notes after the results.", "values": {"band_gap_eV": 0.09, "gap_type": "indirect", "valence_top_at": "zone-boundary point k = (0.5, 0, 0.5)", "conduction_bottom_at": "zone-boundary point k = (0, 0.5, 0.5)", "least_direct_gap_eV": 0.2, "least_direct_gap_at": "zone-boundary point k = (0, 0.5, 0.5)", "band_gap_with_spin_orbit_eV": null, "sizes_of_the_largest_moments_within_atomic_spheres_μB": {"Mn": 4.3, "Ag": 0.21}}, "structure": {"cell": {"a": 6.864, "b": 6.514, "c": 6.802, "alpha": 73.2, "beta": 62.98, "gamma": 60.03}, "sites": [["Ag", "1a", 0, 0, 0], ["Ag", "1a", 0.2856, 0.6265, 0.452], ["Mn", "1a", -0.0639, 0.3047, 0.4883], ["Au", "1a", 0.4668, 0.8001, 0.9881], ["Cl", "1a", -0.0296, 0.6599, 0.2754], ["Cl", "1a", 0.1326, 0.3007, 0.7157], ["Cl", "1a", 0.3796, 0.0463, 0.2298], ["Cl", "1a", 0.5139, 0.5552, 0.768], ["Cl", "1a", 0.715, 0.3131, 0.2868], ["Cl", "1a", 0.8975, -0.06, 0.7059]], "relaxed_in": "r²SCAN+U+rVV10 (U = 1.7 eV on Mn)", "starting_structure": "a calculated one from the Alexandria database"}, "ground_state": {"method": "r²SCAN+U+rVV10", "program": "dft", "energy_above_hull_meV_per_atom": 75, "band_gap_eV": 0.0, "band_gap_with_spin_orbit_eV": 0.0, "magnetic_order": "ferromagnetic"}, "notes_on_the_results": {"notes": ["Both edges belong to the majority spin.", "The remaining notes are on the crystal's structure and ground state.", "The crystal's relaxation moved far from the starting structure.", "The crystal comes out as a metal with its U, which suits insulators: a U favours moments, and an order of charges or orbitals that would open a gap can be missed."]}, "run_times": {"this_property": ["HSE06 single point with band energies, 3 runs (10 atoms, 4×4×4 k-mesh, spin-polarised): from 1.8 min to 2.7 min (both of those: bands at 5 k-points) on 16 vCPUs (Intel Xeon), summing to 7.1 min.", "PBEsol+U single point, 2 runs (10 atoms, 18 k-points, spin-polarised): 11 to 12 s each on 4 vCPUs (Intel Xeon).", "PBEsol+U search for the lowest filling of the orbitals (10 atoms, 18 k-points, spin-polarised, light settings): 16 s on 4 vCPUs (Intel Xeon).", "Together these used 1.9 vCPU-hours."]}}